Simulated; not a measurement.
{"formula": "Cu2HgGeS4", "space_group": "Pmn2_1", "property": "point defect", "of": {"defect": "Cr on Cu's site"}, "method": {"name": "DD-RSH-CAM supercell at one k-point, with the atoms held where r²SCAN left them after a search in PBEsol, and corrected for its size", "program": "Our DFT code for the hybrid's energies, with VASP 6.6.1 for the search and the defect's orbitals, our DFT code for the band gap and the permittivities, and pydefect 0.10.1 for the correction", "known_error": "Only four levels of V to Ni in semiconductors were checked, which were 0.5 eV from measured ones on average and up to 1.2. Those checks against measurement, and any on this hybrid's levels in the notes, took its energies from VASP, and weren't repeated with our DFT code's, which are used here."}, "notes": ["Those differ slightly, which adds to the error of any difference between the runs, and can by itself fail a check.", "Charges from +3 to −3 were calculated, in a supercell of 64 atoms whose images lie 11.9 Å apart. There, at one mean-value k-point, away from Γ, VASP relaxed 42 defect structures with PBEsol, and then, with r²SCAN, the best at each charge that the defect held. A relaxation stops, often at its first step in the second functional, once it is predicted to gain under 4 meV more in the first or 8 meV in the second, and that gain is counted. One that runs out of steps may have up to 50 meV left. The size correction (after Kumagai and Oba) uses a static permittivity of 11.6 to 15.2 by axis, from our DFT code's perturbation theory with r²SCAN. That functional gives this crystal a direct gap of only 0.36 eV, so the permittivity is a rough one, from a coarse k-mesh that avoids the points of high symmetry.", "Where Cr has a partly filled d or f shell, its levels are less sure, since its structures and spins come from semilocal functionals, and a hybrid too can misplace such a shell.", "Only the nearest neighbours are listed, so longer bonds may be left out.", "The remaining notes are on the crystal's structure and ground state.", "r²SCAN puts Cu's and Ag's filled d levels too high, so such a compound's gap is typically 0.6 to 1.1 eV too narrow, and can close."], "caution": "Some of these results are doubtful; see the notes after them.", "structure": {"cell": {"a": 7.704, "b": 6.544, "c": 6.316}, "sites": [["Cu", "4b", 0.2495, 0.1698, 0], ["Hg", "2a", 0, 0.3448, 0.4947], ["Ge", "2a", 0, 0.6776, 0.0033], ["S", "2a", 0, 0.3432, 0.091], ["S", "2a", 0, 0.7088, 0.6479], ["S", "4b", 0.2297, 0.8446, 0.1382]], "relaxed_in": "r²SCAN", "starting_structure": "a calculated one from the Materials Project"}, "values": {"host_band_gap_eV": 1.59, "stable_charges": [1, 0], "transition_levels": [{"charges": "+1/0", "above_valence_band_eV": 1.57, "below_conduction_band_eV": 0.02}]}, "ground_state": {"method": "r²SCAN", "program": "our DFT code", "energy_above_hull_meV_per_atom": 1, "magnetic_order": "none"}, "notes_on_the_results": {"notes": ["VASP then ran DD-RSH-CAM on six of the defect's structures and on the perfect cell, with the atoms held. Those are the states that were stable in r²SCAN or might become so, with any other spin that lay lowest in PBEsol but that neither of the two could hold, and the hybrid hasn't tested any other charge. The valence-band top is the perfect cell's highest level, moved by r²SCAN's step from its k-point to the true top, and the gap of 1.6 eV is DD-RSH-CAM's by our DFT code. These values leave out spin–orbit coupling, which narrows the ground state's gap by 0.02 eV. DD-RSH-CAM's share of exact exchange falls from 100% at short range to 10% at long range, which is the inverse of the crystal's electronic permittivity, and is half way between at 0.4 Å. In our tests DD-RSH-CAM gives Cu₂O its measured gap, but makes those of CuCl, CuBr and CuI 0.5 to 0.8 eV too wide. Our DFT code then ran each of VASP's DD-RSH-CAM supercells again, with its own PAW files, starting from VASP's spins, and sought no other spin. The hybrid's energies and forces, the potentials for its size corrections and the perfect cell's levels are all our DFT code's. VASP's runs give only the shapes and heights of the defect's orbitals, which decide whether a state counts, and the atoms' shares of the spin.", "As the Fermi level rises through the gap, the defect's charge goes from +1 to 0. (+1/0) lies 1.57 eV above the valence-band top and 0.02 eV below the conduction-band bottom. No negative state was found to be stable in the gap.", "Counting from the valence-band top, the study from r²SCAN's energies, in HSE06's gap of 1.2 eV, has (+1/0) at 0.94 eV. That puts (+1/0) 0.25 eV below HSE06's conduction-band bottom.", "At a charge of +1, with four unpaired electrons and 95% of the atoms' spin on one Cr, it has 4 S at 2.37 to 2.41 Å, where Cu had 4 S at 2.30 Å. At a charge of 0, with five unpaired electrons and 92% of the atoms' spin on one Cr, it has 4 S at 2.39 to 2.42 Å, where Cu had 4 S at 2.30 Å.", "In DD-RSH-CAM some of the charge is in a band at a charge of +3, +2, −1 and −3, so those are left out.", "Another form of this crystal is 2 meV per atom lower, so this one may be unstable to a distortion that this supercell can't hold."]}, "run_times": {"this_property": ["Our DFT code, r²SCAN DFPT permittivity and Born charges with their ground state (16 atoms, 120 k-points, further k-points of its own for the field's response): 2.3 min on 16 vCPUs (AMD EPYC).", "Our DFT code, RPA@r²SCAN dielectric matrix at one q-point with its ground state (16 atoms, 2 k-points, 1,328 empty bands, 150 eV screening cutoff): 35 s on 16 vCPUs (AMD EPYC).", "Our DFT code, DD-RSH-CAM single point (16 atoms, 54 k-points): 4.4 min on 16 vCPUs (AMD EPYC).", "Our DFT code, DD-RSH-CAM's screened stand-in single point with band energies (16 atoms, 54 k-points, bands at 1 k-point): 3.9 min on 16 vCPUs (AMD EPYC).", "Our DFT code, r²SCAN single point (16 atoms, 36 k-points): 14 s on 4 vCPUs (AMD EPYC).", "Our DFT code, HSE06 single point with band energies (16 atoms, 54 k-points, bands at 1 k-point): 3.7 min on 16 vCPUs (AMD EPYC).", "Our DFT code, r²SCAN single point with band energies (16 atoms, 64 k-points, bands at 4 k-points): 24 s on 4 vCPUs (AMD EPYC).", "Our DFT code, r²SCAN DFPT permittivity and Born charges with their ground state (16 atoms, 36 k-points): 5.1 min on 16 vCPUs (AMD EPYC).", "Our DFT code, r²SCAN DFPT Γ-point phonons with their ground state (16 atoms, 36 k-points): 39 min on 16 vCPUs (AMD EPYC).", "pydefect, finite-size charge corrections, 57 runs: 2 to 6 s each on 4 vCPUs, summing to 2.2 min.", "Our DFT code, DD-RSH-CAM single point of a supercell, 7 runs (64 atoms, 1 k-point): from 2.6 min to 52 min (spin-polarised) on 4 vCPUs (Intel Xeon), summing to 2.4 h.", "Its runs, timed or not, include those on the perfect crystal, and the semilocal search for the defect's structures."]}}